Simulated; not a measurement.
{"formula": "FeCo3", "space_group": "Imma", "property": "orbital make-up of the electronic states", "method": {"name": "r²SCAN, with Löwdin's projections of the states", "program": "our DFT code", "known_error": "In our tests on 61 crystals, our DFT code and VASP agreed within 0.05 eV on a centre and 1 point on a share nine times in ten, but another choice of orbitals often changes a share by 10 to 60% of itself, and typically moves a centre by 0.1 eV, or by 0.3 for an early metal's d and 0.7 for a metal's p."}, "notes": ["Our DFT code projects the states on free atoms' orbitals, made orthogonal by Löwdin's method, and our own script averages over energy, so counts and shares are approximate.", "A shell's centre is the mean energy of the middle 80% of its filled states, over all its element's atoms, and its marks are the means around their 10% and 90% points. Its count includes its share of the bonds, so a formally empty shell has one too.", "Energies are from the Fermi level, and states are counted down to −12 eV. A shell may have gaps between its marks, so its centre is a mean and needn't be a level. Weight in a distant band can pull a mark far out, and the centre too.", "Densities of states are of both spins, and are converged to about 5%, except beside narrow peaks and in dips. Those at the Fermi level are averaged over about 0.1 eV, so beside a steep edge they take in its tail.", "The rest of the states lies in shells that aren't named, such as most elements' outer s, or in no orbital, as between the atoms. Most metals' empty p shells aren't projected on, so their neighbours' counts and shares take in part of that weight.", "The remaining notes are on the crystal's structure and ground state.", "r²SCAN puts the magnetic metals Cr, Fe and Co too low in energy beside many of their compounds, so one that has been made can seem unstable, most of all where that element is among its competing phases.", "r²SCAN can give a metal moments that are too large, or that the real one lacks, and can choose the wrong order."], "structure": {"cell": {"a": 2.815, "b": 3.988, "c": 15.935}, "sites": [["Fe", "4e", 0, 0.25, 0.0629], ["Co", "4e", 0, 0.25, 0.3138], ["Co", "4e", 0, 0.25, 0.5628], ["Co", "4e", 0, 0.25, 0.8106]], "relaxed_in": "r²SCAN", "starting_structure": "a calculated one from the Alexandria database"}, "values": {"filled_shells": {"Fe 3d": {"electrons_per_atom": 6.7, "centre_eV": -3.42, "lower_mark_eV": -5.5, "upper_mark_eV": -1.7}, "Co 3d": {"electrons_per_atom": 7.7, "centre_eV": -3.15, "lower_mark_eV": -5.2, "upper_mark_eV": -1.4}}, "states_at_the_fermi_level_per_eV_per_atom": 0.66, "mean_states_per_eV_per_atom_in_ranges_from_the_fermi_level": {"−1.5 to 0 eV": 0.48, "−0.3 to 0 eV": 0.6, "0 to 0.3 eV": 0.79, "0 to 1.5 eV": 1.19}, "shares_at_the_fermi_level_percent": {"Co 3d": 74, "Fe 3d": 12, "the rest": 15}, "states_at_the_fermi_level_per_eV_per_atom_of_its_element": {"Fe 3d": 0.31, "Co 3d": 0.65}}, "ground_state": {"method": "r²SCAN", "program": "our DFT code", "energy_above_hull_meV_per_atom": 3, "magnetic_order": "ferromagnetic"}, "notes_on_the_results": {"notes": ["Within 1.5 eV of the Fermi level the density of states, per eV and atom and averaged over about 0.1 eV, is highest (1.74) at +1.35 eV. Within 1.5 eV of the Fermi level it is lowest (0.36) at −0.80 eV."]}, "run_times": {"this_property": ["Our DFT code, r²SCAN single point with density of states (8 atoms, 13×13×13 k-mesh, 24×24×24 k-mesh for the density of states, spin-polarised): 2.0 min on 16 vCPUs (AMD EPYC)."]}}